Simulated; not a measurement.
{"formula": "BaTiSi3O9", "space_group": "P-6c2", "property": "orbital make-up of the electronic states", "method": {"name": "r²SCAN, with Löwdin's projections of the states", "program": "our DFT code", "known_error": "In our tests on 61 crystals, our DFT code and VASP agreed within 0.05 eV on a centre and 1 point on a share nine times in ten, but another choice of orbitals often changes a share by 10 to 60% of itself, and typically moves a centre by 0.1 eV, or by 0.3 for an early metal's d and 0.7 for a metal's p."}, "notes": ["Our DFT code projects the states on free atoms' orbitals, made orthogonal by Löwdin's method, and our own script averages over energy, so counts and shares are approximate.", "A shell's centre is the mean energy of the middle 80% of its filled states, over all its element's atoms, and its marks are the means around their 10% and 90% points. Its count includes its share of the bonds, so a formally empty shell has one too.", "What a shell has below the lowest energy that is counted, as in the 2s bands of N, O and F, is left out, so its count can be short.", "Energies are from the valence-band top, and states are counted down to −12 eV, or −17 for Ba 5p. A shell may have gaps between its marks, so its centre is a mean and needn't be a level. Weight in a distant band can pull a mark far out, and the centre too.", "The shares of the highest filled and the lowest empty state are means over any states that are degenerate with them. Those within 0.3 eV can differ, since a flatter band nearby can outweigh that state.", "The rest of the states lies in shells that aren't named, such as most elements' outer s, or in no orbital, as between the atoms. Most metals' empty p shells aren't projected on, so their neighbours' counts and shares take in part of that weight.", "The empty d shell of Ba is projected on for the shares, and not for the counts.", "The d shell of Ba is wide enough to take in part of the neighbours' states, so its weight in the filled states can be too high.", "These states are calculated without spin–orbit coupling, which would split Ba 5p.", "The remaining notes are on the crystal's structure and ground state.", "In a wide-gap oxide of Ti, V, Nb, Ta, Mo or W, the gap in r²SCAN is typically 0 to 15% below the measured edge of absorption, by our tests."], "values": {"filled_shells": {"Ba 5p": {"electrons_per_atom": 5.9, "centre_eV": -10.46, "lower_mark_eV": -10.6, "upper_mark_eV": -9.8}, "Ti 3d": {"electrons_per_atom": 1.9, "centre_eV": -3.42, "lower_mark_eV": -5.3, "upper_mark_eV": -1.5}, "Si 3p": {"electrons_per_atom": 0.9, "centre_eV": -4.49, "lower_mark_eV": -6.8, "upper_mark_eV": -2.0}, "O 2p": {"electrons_per_atom": 5.1, "centre_eV": -2.69, "lower_mark_eV": -6.0, "upper_mark_eV": -0.7}}, "shares_within_0.3_eV_of_the_valence_band_top_percent": {"O 2p": 97, "Ba 5d": 1, "the rest": 1}, "shares_within_0.3_eV_of_the_conduction_band_bottom_percent": {"Ti 3d": 82, "O 2p": 12, "Si 3p": 2, "Ba 5d": 1, "the rest": 3}, "shares_of_the_highest_filled_state_percent": {"O 2p": 99, "the rest": 1}, "shares_of_the_lowest_empty_state_percent": {"Ti 3d": 84, "O 2p": 8, "Si 3p": 3, "Ba 5d": 1, "the rest": 4}}, "structure": {"cell": {"a": 6.653, "c": 9.797}, "sites": [["Ba", "2a", 0, 0, 0], ["Ti", "2c", "1/3", "2/3", 0], ["Si", "6k", 0.448, 0.0443, 0.25], ["O", "6k", 0.4124, 0.2723, 0.25], ["O", "12l", 0.0969, 0.421, 0.1131]], "relaxed_in": "r²SCAN", "starting_structure": "a measured one from the Crystallography Open Database"}, "ground_state": {"method": "r²SCAN", "program": "our DFT code", "energy_above_hull_meV_per_atom": 0, "magnetic_order": "none"}, "notes_on_the_results": {"notes": ["The highest energy at which Ba 5p holds most of the states is −10.33 eV, and the next band begins 2.40 eV above that."]}, "run_times": {"this_property": ["Our DFT code, r²SCAN single point with density of states, 2 runs (28 atoms, 75 k-points, 600-point k-mesh for the density of states): 57 to 58 s each on 16 vCPUs (AMD EPYC).", "Of these, the runs added for the analysis of the shells used 15 vCPU-minutes.", "Of these, the runs added for the analysis of the band edges used 15 vCPU-minutes."]}}